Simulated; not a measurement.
{"formula": "AgSnSi2Te6", "space_group": "C2/c", "property": "Bader charges", "method": {"name": "r²SCAN+rVV10, with Bader's analysis of the density", "program": "our DFT code", "known_error": "In our tests on over 100 crystals, our DFT code's and VASP's mean charges of an element differed by 0.01 e in the median, and by about 0.3 e at most, in perchlorates, where our DFT code's match a calculation with all the electrons."}, "notes": ["Sites are numbered by element in the order of the structure's list, and are given only where an element's atoms differ by 0.05 e or more.", "A Bader charge is not an oxidation state: in a salt it's usually smaller, and in an alloy it also counts how the atoms share the space.", "Our own script averages the atoms' charges, and gives any maximum of the density on a bond between two like atoms of a non-metal or metalloid to those atoms.", "Electrons between the atoms, as in an electride, count as an atom's unless the density has a maximum there.", "The values leave out spin–orbit coupling."], "values": {"mean_charges_e": {"Ag": 0.2, "Sn": 0.76, "Si": 0.83, "Te": -0.44}, "charges_of_unlike_sites_e": {"Te1": -0.51, "Te2": -0.43, "Te3": -0.37}, "mean_basin_volumes_Å3": {"Ag": 22.7, "Sn": 25.2, "Si": 16.9, "Te": 38.5}}, "structure": {"cell": {"a": 14.058, "b": 12.833, "c": 7.242, "beta": 106.69}, "sites": [["Ag", "4e", 0, 0.2226, 0.25], ["Sn", "4e", 0, 0.6257, 0.25], ["Si", "8f", 0.1986, 0.0724, 0.7559], ["Te", "8f", 0.1153, 0.4265, 0.1671], ["Te", "8f", 0.1276, 0.082, 0.0398], ["Te", "8f", 0.1443, 0.2458, 0.5938]], "relaxed_in": "r²SCAN+rVV10", "starting_structure": "a calculated one from the Alexandria database"}, "ground_state": {"method": "r²SCAN+rVV10", "program": "our DFT code", "energy_above_hull_meV_per_atom": 103, "magnetic_order": "none"}, "run_times": {"this_property": ["Our DFT code, r²SCAN+rVV10 single point with Bader charges (20 atoms, 144 k-points): 55 s on 16 vCPUs (Intel Xeon)."]}}